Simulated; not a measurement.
{"formula": "CsTlSe4", "space_group": "Cm", "property": "refractive index and optical absorption", "method": {"name": "r²SCAN+rVV10 by independent particles, moved to HSE06's gap, without excitons, local fields, phonons or spin–orbit coupling", "program": "dft", "known_error": "In our test on PbTe, whose gap spin–orbit coupling nearly closes, this method falsely made it a solar cell of 28% efficiency."}, "notes": ["Coordinates of k are in the reciprocal axes of the conventional cell.", "The remaining notes are on the crystal's structure and ground state.", "The ground state's two gaps alone don't show whether spin–orbit coupling has inverted the bands."], "caution": "Some of these results are doubtful; see the notes after them.", "values": {"refractive_index_at_long_wavelengths": 5.05, "electronic_permittivity": 31.5, "refractive_index_at_589_nm": 2.83, "refractive_index_at_589_nm_by_polarisation": {"along b": 1.38, "perpendicular to the ab plane": 2.96, "along a": 4.13}, "birefringence_at_long_wavelengths": 5.608, "birefringence_at_589_nm": 2.749, "abbe_number": null, "onset_of_direct_absorption_at_1_per_μm_eV": 0.41, "onset_above_band_gap_eV": 0.05, "onset_of_direct_absorption_at_10_per_μm_eV": 0.46, "direct_absorption_at_589_nm_per_μm": 15, "efficiency_of_an_ideal_solar_cell_0.5_μm_thick_by_direct_absorption_percent": 7.8}, "structure": {"cell": {"a": 11.188, "b": 5.312, "c": 8.176, "beta": 129.2}, "sites": [["Cs", "2a", 0, 0, 0], ["Tl", "2a", 0.2089, 0, 0.6556], ["Se", "2a", 0.4234, 0, 0.4206], ["Se", "2a", 0.5874, 0, 0.7896], ["Se", "2a", 0.6545, 0, 0.3856], ["Se", "2a", 0.8511, 0, 0.3322]], "relaxed_in": "r²SCAN+rVV10", "starting_structure": "a calculated one from the Alexandria database"}, "ground_state": {"method": "r²SCAN+rVV10", "program": "dft", "energy_above_hull_meV_per_atom": 68, "magnetic_order": "none"}, "notes_on_the_results": {"notes": ["Spin–orbit coupling takes much of HSE06's least direct gap, so this spectrum, which lacks it, may be far from the real one.", "Every transition is moved up by 0.13 eV, which makes the least direct gap 0.41 eV, as in HSE06. The band gap in HSE06 is 0.36 eV, and without phonons nothing is absorbed between the two.", "The transition across r²SCAN+rVV10's least direct gap, at the zone-boundary point k = (0.5, 0.5, 0), is allowed: its Kane energy 2|p|²/m is 1.73 eV, as a mean over polarisations.", "The polarisations' onsets lie close together: their spread, from where one reaches 1 per μm to where all do, is 0.04 eV.", "Up to 7 eV, the mean ε₂, smoothed by 0.1 eV, has peaks of 50 at 0.6 eV, 9.1 at 2.8 eV and 11 at 4.5 eV.", "Light of 589 nm lies above the direct gap, so the index there is the real part of a complex one, which we haven't tested and which can change fast with the wavelength. The mean index rises by 0.2823 from 656 to 486 nm, for an Abbe number of 6.5, which doesn't count, since the crystal absorbs at or near those wavelengths.", "The mean indices, the absorption, its onsets and the efficiency are from n and k averaged over the three principal polarisations, whose permittivities are the eigenvalues of the complex tensor. The electronic permittivity is the mean of those eigenvalues in the static limit, and so needn't be the mean index squared. At 589 nm the three polarisations have indices of 1.38, 2.96 and 4.13, and coefficients 4πk/λ of 37, 5.1 and 4.1 per μm. Where the polarisations differ much, a real film or powder can be far from their mean, depending on its grains' size and orientation. Strong transitions at lower photon energies push at least one polarisation's ε₁ near or below zero there. Local fields and those transitions' lifetimes would move and weaken that resonance, so the values at this wavelength are only rough.", "Sunlight (AM1.5G) offers 67.4 mA/cm² above the band gap of 0.36 eV, of which a film 500 nm thick on a mirror, with no reflection at its front, absorbs 66.9. With only the radiative loss of a perfect absorber with that gap, a film's efficiency would be 7.8%.", "Spin–orbit coupling, which is left out, narrows the least direct gap by 0.18 eV, and may move the onsets by as much. A solar cell's efficiency could be far from this one.", "Spin–orbit coupling may invert these bands, which would make this spectrum's edge false.", "The onsets share the error of HSE06's gap. In our tests on 27 semiconductors to which it gave under 1 eV, HSE06 missed the measured gap by 0.2 eV on average.", "The remaining notes are on the crystal's structure and ground state.", "In r²SCAN+rVV10, a gap as narrow as this crystal's is often half the real one, or less."]}, "run_times": {"this_property": ["HSE06 single point with band energies, 2 runs (6 atoms, 75 k-points): 30 s (bands at 7 k-points) and 43 s (bands at 9 k-points) on 16 vCPUs (Intel Xeon).", "r²SCAN+rVV10 single point with independent-particle optics (6 atoms, 200 k-points, 100-point k-mesh for the optics, 77 bands, k·p interpolation between the k-points): 67 s on 4 vCPUs (Intel Xeon).", "r²SCAN+rVV10 single point with independent-particle optics (6 atoms, 200 k-points, 1 k-point for the optics, 9 empty bands): 62 s on 4 vCPUs (Intel Xeon).", "Together these used 28 vCPU-minutes."]}}